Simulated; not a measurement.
{"property": "binding energies and charge levels of a defect pair", "host": "monoclinic HfO₂", "formula": "HfO2", "space_group": "P2_1/c", "defect": "Sn on a site of Hf next to an interstitial H", "symbol": "Sn_Hf–H_i", "method": "The defects' values and the gaps are calculated by DFT, and not measured. The main ones are the hybrid HSE06's, with PBE0's and r²SCAN's beside them where those were obtained. The program is the DFT code, a plane-wave PAW code, at 420 eV, with one mean-value k-point in each supercell. In every functional the cell is held at r²SCAN's lattice, and the host's sites and the distances between them are r²SCAN's. At each charge r²SCAN relaxed many starts in the small cell (sites, bonds made or broken, spins and random moves), and the best of those in the main cell. HSE06 then relaxed the best few at the charges that might be stable, with further starts where a carrier might settle on one atom. PBE0, whose gap is wider, relaxed HSE06's lowest states again. Charged cells have Kumagai and Oba's correction (Phys. Rev. B 89, 195205), by our own code, with the static permittivity. Band edges are the perfect crystal's in the same functional, a hybrid's from a coarse mesh plus r²SCAN's change to a fine one, and they aren't shifted to the measured gap. As a check of the size, r²SCAN's lowest structures were relaxed again in the large cell. There is no spin–orbit coupling, dispersion term or vibrational energy. Each run's spin is collinear and fixed. Open shells with no net spin were tried only on dangling bonds in a covalent crystal, or where some moments had turned over by themselves. Holes on separate anions were mostly tried only with parallel spins, so their net spin is undecided.", "known_error": "Against 60 measured levels of pairs, most of them in Si and none a deep one in an oxide, this method's HSE06 missed by 0.09 eV on average and by at most 0.42, so close levels or spins may be in the wrong order, and 14 of the 60 came out metastable or at or beyond a band's edge. Against 18 measured binding energies HSE06 missed by 0.21 eV on average and by at most 0.74, nearly always binding too strongly. Other functionals' values weren't checked against measurements. Levels in wide-gap oxides and nitrides are probably less sure, since they move with the share of exact exchange. The large cell moved about 95% of r²SCAN's levels and bindings by 0.09 eV or less, though it tends to move a layered host's further. Searching 61 defects again, with three times the random moves, found a lower state in HSE06 for 5 of them, by 0.2 to 0.5 eV, and at 7 of 183 stable charges.", "definitions": "The two parts are nearest neighbours of their kinds of site, and an interstitial lies beside its partner or on an atom beside it. A binding energy is the separate parts' energy less the pair's, so it's positive where they attract. At a fixed charge the parts share it in the cheapest way that their counted states allow, which may leave a hole (h⁺) or an electron (e⁻) to the crystal. At a given Fermi level each has its own stable charge, and electrons come and go at that level. A neutral defect is the lowest of its neutral state and its charged ones with their carriers given to the crystal, at the band's edge or self-trapped. Each charge has the lowest sites, shape and spin that were found for it, so a level may join states on unlike sites. Levels are thermodynamic. Stable charges, structures and unlabelled values are HSE06's. A level at or just beyond an edge is of a localised state, and may lie inside the real gap, above all where HSE06's is too narrow. Another functional's values are for the same charges, from its own valence band, and may lie outside its own gap. They're left out where no such state was obtained in it, or its lowest isn't counted. A state isn't counted if a carrier has over 30% of its weight spread on the far half of the atoms, so shallow, hydrogen-like levels are missing, and such a donor or acceptor shows as charged across the gap. Nor is one in which the host breaks down at an extreme charge, by joining its anions with more holes than the parts bring or by further atoms leaving their sites, though most that have a milder charge's shape do count, as do most pairs with v_O at +2. Such states weren't searched in full. A state's energy is its cell's less the perfect cell's, with its electrons exchanged at the valence band's top and no reservoir for its atoms. Its nearest atoms are in Å from its middle. An atom's moment is the spin in its share of the cell, which can be a neighbour's dangling bond's. A small v is a vacancy.", "band_gap_eV": {"HSE06": 5.69, "PBE0": 6.45, "r2SCAN": 4.59}, "binding_energies": {"at_fixed_charge": [{"reaction": "Sn_Hf(0) + H_i(+1) → Sn_Hf–H_i(+1)", "binding_eV": {"HSE06": 0.06, "PBE0": 0.06, "r2SCAN": 0.07, "r2SCAN_in_the_large_cell": 0.08}}, {"reaction": "Sn_Hf(0) + H_i(-1) → Sn_Hf–H_i(-1)", "binding_eV": {"HSE06": 0.11, "PBE0": 0.11, "r2SCAN": 0.1, "r2SCAN_in_the_large_cell": 0.11}}, {"reaction": "Sn_Hf(-2) + H_i(-1) → Sn_Hf–H_i(-3)", "binding_eV": {"HSE06": -0.13, "PBE0": -0.14, "r2SCAN": -0.14, "r2SCAN_in_the_large_cell": -0.14}}], "by_fermi_level_in_HSE06": [{"fermi_level": "the host's own trapped hole's", "reaction": "Sn_Hf(+1) + H_i(+1) + e⁻ → Sn_Hf–H_i(+1)", "binding_eV": {"HSE06": 0.01}}, {"fermi_level": "mid-gap", "reaction": "Sn_Hf(0) + H_i(+1) → Sn_Hf–H_i(+1)", "binding_eV": {"HSE06": 0.06}}, {"fermi_level": "the conduction band's bottom", "reaction": "Sn_Hf(-2) + H_i(-1) → Sn_Hf–H_i(-3)", "binding_eV": {"HSE06": -0.13}}], "between_neutral_defects_in_HSE06": {"binding_eV": {"HSE06": 1.07}, "with_their_carriers_in_the_crystal": []}}, "stable_charges_in_HSE06": [1, -1, -3], "charge_transition_levels": [{"transition": "(+1/-1)", "above_valence_band_eV": {"HSE06": 4.03, "PBE0": 4.42, "r2SCAN": 3.23, "r2SCAN_in_the_large_cell": 3.23}, "below_conduction_band_in_HSE06_eV": 1.65}, {"transition": "(-1/-3)", "above_valence_band_eV": {"HSE06": 4.66, "PBE0": 5.06, "r2SCAN": 3.93, "r2SCAN_in_the_large_cell": 3.95}, "below_conduction_band_in_HSE06_eV": 1.03}], "levels_of_metastable_charges_between": [{"transition": "(+1/0)", "above_valence_band_eV": {"HSE06": 4.44, "r2SCAN": 3.69}, "below_conduction_band_in_HSE06_eV": 1.25}, {"transition": "(0/-1)", "above_valence_band_eV": {"HSE06": 3.63, "r2SCAN": 2.77}, "below_conduction_band_in_HSE06_eV": 2.06}, {"transition": "(-1/-2)", "above_valence_band_eV": {"HSE06": 4.98, "r2SCAN": 4.22}, "below_conduction_band_in_HSE06_eV": 0.71}, {"transition": "(-2/-3)", "above_valence_band_eV": {"HSE06": 4.34, "r2SCAN": 3.65}, "below_conduction_band_in_HSE06_eV": 1.35}], "parts_alone": {"Sn_Hf": {"stable_charges_in_HSE06": [1, 0, -2], "charge_transition_levels": [{"transition": "(+1/0)", "above_valence_band_eV": {"HSE06": 0.16, "PBE0": 0.54}, "below_conduction_band_in_HSE06_eV": 5.53}, {"transition": "(0/-2)", "above_valence_band_eV": {"HSE06": 4.54, "PBE0": 4.94, "r2SCAN": 3.82, "r2SCAN_in_the_large_cell": 3.82}, "below_conduction_band_in_HSE06_eV": 1.15}], "levels_of_metastable_charges_between": [{"transition": "(0/-1)", "above_valence_band_eV": {"HSE06": 4.76, "PBE0": 5.17, "r2SCAN": 4.01, "r2SCAN_in_the_large_cell": 4.01}, "below_conduction_band_in_HSE06_eV": 0.92}, {"transition": "(-1/-2)", "above_valence_band_eV": {"HSE06": 4.31, "PBE0": 4.71, "r2SCAN": 3.62, "r2SCAN_in_the_large_cell": 3.63}, "below_conduction_band_in_HSE06_eV": 1.37}]}, "H_i": {"stable_charges_in_HSE06": [1, -1], "charge_transition_levels": [{"transition": "(+1/-1)", "above_valence_band_eV": {"HSE06": 4.05, "PBE0": 4.44, "r2SCAN": 3.25, "r2SCAN_in_the_large_cell": 3.24}, "below_conduction_band_in_HSE06_eV": 1.63}], "levels_of_metastable_charges_between": [{"transition": "(+1/0)", "above_valence_band_eV": {"HSE06": 5.44, "r2SCAN": 4.51}, "below_conduction_band_in_HSE06_eV": 0.25}, {"transition": "(0/-1)", "above_valence_band_eV": {"HSE06": 2.67, "r2SCAN": 1.98}, "below_conduction_band_in_HSE06_eV": 3.02}]}}, "states": [{"method": "HSE06", "charge": 1, "stable_for_fermi_levels_eV": [0.0, 4.03], "net_spin_μB": 0, "structure": "One H lies between the sites, with 1 O at 0.97 Å. One Sn lies on a 7-fold site of Hf, with 7 O at 2.01 to 2.35 Å and 1 H at 2.57 Å. Those two atoms are 2.57 Å apart.", "energy_eV": {"HSE06": 9681.059}, "of_which_Kumagai_Oba_correction_eV": 0.017, "nearest_atoms": ["H 0.38 1.23 -0.08", "Sn -0.38 -1.23 0.08", "O 0.77 0.50 -0.59", "O 1.37 2.91 0.29", "O 1.41 -2.14 0.24", "O -1.00 -2.56 -1.38", "O -1.89 -0.04 0.95", "O -1.42 -2.68 1.21", "O 0.40 -0.47 1.90", "O -0.96 2.58 -1.41", "O -1.43 -0.06 -1.67", "Hf 2.72 1.52 -0.44", "O -1.40 2.48 1.19", "Hf 0.08 1.08 -2.68", "O 1.83 2.11 -2.30", "Hf -0.33 4.07 -0.01", "Hf -0.77 1.04 2.64", "Hf -2.56 1.46 -0.45"], "next_state_found": {"method": "HSE06", "higher_by_eV": {"HSE06": 0.02}, "net_spin_μB": 0, "structure": "One Sn lies on a 7-fold site of Hf, with 7 O at 2.03 to 2.45 Å. One H lies between the sites, with 1 O at 0.97 Å. Those two atoms are 3.00 Å apart."}}, {"method": "HSE06", "charge": 0, "stable_for_fermi_levels_eV": null, "net_spin_μB": 1, "structure": "One H lies between the sites, with 1 O at 0.97 Å. One Sn lies on a 7-fold site of Hf, with 7 O at 2.05 to 2.56 Å. Those two atoms are 2.66 Å apart. Its largest moments, in μB, are 0.40 on Sn and 0.10 on O.", "energy_eV": {"HSE06": 9685.496}, "of_which_Kumagai_Oba_correction_eV": 0}, {"method": "HSE06", "charge": -1, "stable_for_fermi_levels_eV": [4.03, 4.66], "net_spin_μB": 0, "structure": "One H lies between the sites, with 3 Hf at 2.02 to 2.30 Å and 4 O at 2.12 to 2.31 Å. One Sn lies on a 7-fold site of Hf, with 7 O at 2.00 to 2.40 Å. Those two atoms are 4.12 Å apart.", "energy_eV": {"HSE06": 9689.122}, "of_which_Kumagai_Oba_correction_eV": 0.164, "nearest_atoms": ["H 1.32 -1.34 -0.83", "Sn -1.32 1.34 0.83", "O -3.01 2.39 0.56", "Hf 1.40 -3.32 -1.25", "O -2.43 -0.19 1.60", "O 0.20 0.29 -0.03", "Hf 0.94 -1.29 1.21", "O -0.61 2.72 2.25", "O -0.41 -2.43 -0.27", "O -2.03 0.62 -1.04", "O 2.77 -2.14 -2.22", "O -0.18 2.87 -0.34", "Hf -0.76 -0.89 -1.70", "O 2.09 -2.91 0.67", "O -0.09 0.20 2.54", "O 0.77 0.26 -2.72", "O 0.28 -2.39 -2.94", "O 3.11 0.61 -1.04", "O 2.69 -0.24 1.55"], "next_state_found": {"method": "HSE06", "higher_by_eV": {"HSE06": 0.1}, "net_spin_μB": 0, "structure": "One H lies between the sites, with 2 Hf at 1.99 to 2.01 Å and 4 O at 2.15 to 2.26 Å. One Sn lies on a 7-fold site of Hf, with 7 O at 2.03 to 2.39 Å. Those two atoms are 3.16 Å apart."}}, {"method": "HSE06", "charge": -2, "stable_for_fermi_levels_eV": null, "net_spin_μB": 1, "structure": "One H lies between the sites, with 3 Hf at 1.98 to 2.30 Å and 4 O at 2.12 to 2.31 Å. One Sn lies on a 7-fold site of Hf, with 7 O at 2.06 to 2.50 Å. Those two atoms are 3.09 Å apart. Its largest moments, in μB, are 0.40 on Sn and 0.10 on O.", "energy_eV": {"HSE06": 9694.1}, "of_which_Kumagai_Oba_correction_eV": 0.472}, {"method": "HSE06", "charge": -3, "stable_for_fermi_levels_eV": [4.66, 5.69], "net_spin_μB": 0, "structure": "One Sn lies on a 7-fold site of Hf, with 7 O at 2.11 to 2.69 Å and 1 H at 2.68 Å. One H lies between the sites, with 2 Hf at 1.95 to 1.99 Å and 4 O at 2.16 to 2.31 Å. Those two atoms are 2.68 Å apart.", "energy_eV": {"HSE06": 9698.439}, "of_which_Kumagai_Oba_correction_eV": 0.966, "nearest_atoms": ["Sn 0.39 -0.04 -1.28", "H -0.39 0.04 1.28", "Hf -0.20 1.98 1.28", "Hf -2.28 -0.42 0.86", "O 2.18 -1.13 -1.03", "O 1.51 1.53 -2.19", "O 1.38 0.96 0.47", "O -1.93 1.02 2.44", "O -1.28 -1.59 2.57", "O -1.64 1.33 -0.17", "O -1.03 -1.85 -0.05", "O -0.51 -1.67 -2.92", "O 0.56 1.44 3.18", "Hf -0.64 -0.05 3.87", "O -0.99 1.15 -3.16", "O 1.51 -1.90 1.55"], "next_state_found": {"method": "HSE06", "higher_by_eV": {"HSE06": 0.13}, "net_spin_μB": 0, "structure": "One H lies between the sites, with 2 Hf at 2.03 to 2.05 Å and 4 O at 2.16 to 2.29 Å. One Sn lies on a 7-fold site of Hf, with 7 O at 2.14 to 2.61 Å. Those two atoms are 3.02 Å apart."}}], "search": {"charges_tried": [-5, -4, -3, -2, -1, 0, 1], "r2SCAN_relaxations_in_the_small_cell": 410, "r2SCAN_relaxations_in_the_main_cell": 54, "HSE06_relaxations": 25}, "host_crystal": {"lattice": "relaxed in r²SCAN", "primitive_cell_Å": ["5.1140 0.0000 -0.0063", "0.0000 5.1815 0.0000", "-0.8642 0.0000 5.2243"], "atoms_Å": ["Hf 0.8923 0.2168 1.5230", "Hf 3.3574 4.9648 3.6950", "Hf 3.7896 2.8075 1.0828", "Hf 0.4602 2.3740 4.1351", "O -0.1845 3.8465 2.7241", "O 4.4343 1.3350 2.4938", "O 4.0022 1.2557 5.1060", "O 0.2476 3.9258 0.1120", "O 1.6318 0.8613 3.4243", "O 2.6180 4.3202 1.7937", "O 2.1859 3.4521 4.4058", "O 2.0639 1.7294 0.8121"], "static_permittivity_in_r2SCAN_xx_yy_zz": [19.8, 18.3, 15.0], "supercells": {"small": {"atoms": 96, "nearest_image_Å": 10.6}, "main": {"atoms": 144, "nearest_image_Å": 12.4, "matrix": [[-1, 2, -1], [1, 2, 1], [2, -1, -1]], "k_point": [0.23, -0.23, -0.208]}, "large": {"atoms": 288, "nearest_image_Å": 15.9}}}, "notes_on_the_results": {"notes_with_values_in_HSE06_unless_they_name_another_method": ["In HSE06 the host traps a hole by itself, 0.10 eV from the band's edge, so a further one that a defect holds no more than 0.05 eV deeper isn't counted."]}, "run_times": ["search of many r²SCAN relaxations, four at a time, in the small cell, 10 runs (96 to 97 atoms): 1,787 to 3,396 s each on 16 vCPUs (AMD EPYC, Intel Xeon).", "r²SCAN relaxation, in the main cell, 55 runs: 79 to 404 s each on 8 vCPUs (AMD EPYC, Intel Xeon).", "HSE06 band edges, in the primitive cell (12 atoms): 17 s on 32 vCPUs (AMD EPYC).", "r²SCAN band edges, in the primitive cell, 2 runs (12 atoms): 8 to 42 s each on 32 vCPUs (AMD EPYC).", "HSE06 relaxation, in the main cell, 26 runs: 7 to 23 s each on one H100.", "r²SCAN relaxation, in the large cell: 94 s on 32 vCPUs (AMD EPYC).", "r²SCAN relaxation, in the large cell, 3 runs: 7 to 8 s each on one H100.", "PBE0 relaxation, in the main cell, 4 runs: 7 s each on one H100.", "PBE0 band edges, in the primitive cell (12 atoms): 15 s on 32 vCPUs (AMD EPYC)."]}